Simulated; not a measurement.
{"formula": "Cr2MnAuN", "space_group": "Pmm2", "property": "plasma frequency and Fermi velocity", "method": {"name": "r²SCAN", "program": "The DFT code and BoltzTraP2 26.3.1", "known_error": "In our tests on 28 metals, its plasma frequencies missed the measured ones by 13% in the median and were mostly too high, most of all in the magnets Fe and FeSn, at 1.7 and 2.6 times the measured."}, "notes": ["BoltzTraP2 interpolated the bands from 272 irreducible k-points. The sums over the Fermi surface are at 300 K, without spin–orbit coupling. The plasma frequency is Drude's, unscreened. All electrons are taken to have one mean free path λ, which isn't calculated. Correlations that make electrons heavier are left out.", "These are the figures of the magnetic order that is given, and can change much with that order.", "The remaining notes are on the crystal's structure and ground state.", "r²SCAN can give a metal moments that are too large, or that the real one lacks, and can choose the wrong order.", "r²SCAN's large moments on Cr made several metals' volumes over 5% too large in our tests.", "r²SCAN puts the magnetic metals Cr, Fe and Co too low in energy beside many of their compounds, so this crystal's energy above the hull may be too high."], "structure": {"cell": {"a": 3.999, "b": 4.029, "c": 4.034}, "sites": [["Cr", "1a", 0, 0, 0], ["Cr", "1c", 0.5, 0, 0.4656], ["Mn", "1b", 0, 0.5, 0.5232], ["Au", "1d", 0.5, 0.5, 0.994], ["N", "1a", 0, 0, 0.5036]], "relaxed_in": "r²SCAN", "starting_structure": "a calculated one from the Alexandria database"}, "values": {"plasma_frequency_eV": 3.02, "rms_fermi_velocity_1e5_m_per_s": 4.24, "resistivity_times_mean_free_path_1e-16_ohm_m2": 23.7, "lowest_plasma_frequency_eV": 2.41, "highest_plasma_frequency_eV": 3.49, "resistivity_times_mean_free_path_along_best_axis_1e-16_ohm_m2": 19.4, "resistivity_times_mean_free_path_along_worst_axis_1e-16_ohm_m2": 35.2}, "ground_state": {"method": "r²SCAN", "program": "dft", "energy_above_hull_meV_per_atom": 12, "magnetic_order": "antiferromagnetic"}, "notes_on_the_results": {"notes": ["The plasma frequency is 3.49 eV along a, 3.06 along b and 2.41 along c, with a root mean square of 3.02. On their own k-mesh, these sums have 0.25 states per eV and atom at the Fermi level.", "The resistivity times λ is 19.4 × 10⁻¹⁶ Ω m² along a, 21.3 along b and 35.2 along c, with a harmonic mean of 23.7.", "The remaining notes are on the crystal's structure and ground state.", "The crystal's relaxation began in space group P4/mmm with 5 atoms in the primitive cell, and didn't keep that symmetry."]}, "run_times": {"this_property": ["r²SCAN single point with band energies, 3 runs (10 atoms, 648 k-points, spin-polarised): from 29 s (bands at 320 k-points) to 56 s (bands at 272 k-points) on 16 vCPUs, summing to 2.0 min.", "BoltzTraP2, band interpolation and Boltzmann transport, 2 runs (10 atoms, 10 bands): 4 s (272 irreducible k-points) and 5 s (107 irreducible k-points) on 4 vCPUs (Intel Xeon).", "Together these used 33 vCPU-minutes."]}}